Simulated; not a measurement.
{"formula": "W2Ni5Pt5", "space_group": "C2/m", "property": "relaxed structure and formation energy", "method": {"name": "r²SCAN", "program": "dft", "known_error": "On alloys and other crystals with few anions or none in our tests, it missed measured formation enthalpies by 0.05 eV per atom and volumes by 1.5% on average. Its competing phases and elements may have used any of our builds. Put on one zero, their energies agreed within 0.13 meV per atom in nine of ten, but about one magnetic run in fifty ended in another state."}, "notes": ["A learned potential took the relaxation's first steps, and DFT finished it. No distortion of lower symmetry was looked for, except any that an order of spins or orbitals brings, so the crystal may be unstable against one.", "The values with spin–orbit coupling rest on a further run, with no atom moved. All the others leave it out.", "The hull is built from a list of measured and predicted phases of these elements, in the same method. Most of those were relaxed by a learned potential and then loosely by DFT, which in a few left the potential's cell as it was.", "In our tests the cohesive energies of 22 transition metals missed by 0.4 eV per atom on average, and a compound carries its elements' errors in proportion.", "The states at the Fermi level are averaged over about 0.1 eV.", "A label such as Ni1 counts that element's sites, in the structure's order.", "The formation energy is relative to bcc W, ferromagnetic fcc Ni and fcc Pt.", "Our list of phases has no other structure of this formula, so none was compared."], "values": {"formation_energy_eV_per_atom": -0.155, "energy_above_hull_meV_per_atom": 59, "cohesive_energy_eV_per_atom": 5.79, "band_gap_eV": 0.0, "states_at_fermi_level_per_eV_per_atom": 0.75, "unenhanced_sommerfeld_coefficient_mJ_per_K2_per_mol_of_atoms": 1.77, "density_g_per_cm3": 16.9, "volume_Å3_per_atom": 13.4, "magnetic_order": "none", "formation_energy_with_spin_orbit_eV_per_atom": -0.149, "band_gap_with_spin_orbit_eV": 0.0, "states_at_fermi_level_with_spin_orbit_per_eV_per_atom": 0.71, "dimensions_of_bonding": 3, "is_polar": false, "nearest_neighbours_Å": {"Ni–Pt": 2.56, "W–Ni": 2.56, "Ni–Ni": 2.59}, "neighbours": {"W": "5 Ni at 2.56 to 2.73 Å and 7 Pt (2 at 2.67 and 5 at 2.69 Å) [cuboctahedron]", "Ni1": "8 Pt (4 at 2.62 and 4 at 2.71 Å), 2 W at 2.68 Å and 2 Ni at 2.83 Å [cuboctahedron]", "Ni2": "5 Ni (2 at 2.59, 2 at 2.68 and 1 at 2.72 Å), 2 W at 2.61 and 2.73 Å and 5 Pt (2 at 2.62, 1 at 2.63 and 2 at 2.67 Å) [cuboctahedron]", "Ni3": "2 W at 2.56 Å, 6 Pt (1 at 2.56, 3 at 2.68 and 2 at 2.75 Å) and 4 Ni (2 at 2.59, 1 at 2.72 and 1 at 2.83 Å) [cuboctahedron]", "Pt1": "6 Ni (2 at 2.56 and 4 at 2.62 Å), 2 Pt at 2.66 Å and 4 W at 2.69 Å [cuboctahedron]", "Pt2": "5 Ni (2 at 2.62, 1 at 2.68 and 2 at 2.75 Å), 4 Pt (1 at 2.66, 2 at 2.68 and 1 at 2.73 Å) and 3 W (2 at 2.67 and 1 at 2.69 Å) [cuboctahedron]", "Pt3": "7 Ni at 2.63 to 2.71 Å, 3 Pt (2 at 2.66 and 1 at 2.73 Å) and 2 W at 2.69 Å [cuboctahedron]"}, "shortest_distances_of_other_pairs_Å": {"W–W": 3.73}, "lowest_mixture_of_other_formulas": [{"formula": "W2Ni3Pt4", "space_group": "C2/m", "share_of_atoms": 0.706, "formation_energy_eV_per_atom": -0.249, "structure_is_from": "Alexandria"}, {"formula": "Ni3Pt", "space_group": "Pm-3m", "share_of_atoms": 0.176, "formation_energy_eV_per_atom": -0.09, "structure_is_from": "the Materials Project"}, {"formula": "WNi5Pt6", "space_group": "Immm", "share_of_atoms": 0.118, "formation_energy_eV_per_atom": -0.189, "structure_is_from": "Alexandria"}], "energy_above_that_mixture_meV_per_atom": 59}, "structure": {"cell": {"a": 11.211, "b": 3.73, "c": 8.518, "beta": 115.45}, "sites": [["W", "4i", 0.0861, 0, 0.7511], ["Ni", "2a", 0, 0, 0], ["Ni", "4i", 0.1657, 0, 0.505], ["Ni", "4i", 0.2624, 0, 0.262], ["Pt", "2d", 0, 0.5, 0.5], ["Pt", "4i", 0.3362, 0, 0.001], ["Pt", "4i", 0.4111, 0, 0.7437]], "relaxed_in": "r²SCAN", "before_relaxation": {"source": "a calculated one from the Alexandria database", "space_group": "C2/m", "cell": {"a": 11.316, "b": 3.775, "c": 8.593, "beta": 115.51}, "sites": [["W", "4i", 0.0854, 0, 0.7511], ["Ni", "2a", 0, 0, 0], ["Ni", "4i", 0.1655, 0, 0.5049], ["Ni", "4i", 0.2618, 0, 0.2612], ["Pt", "2d", 0, 0.5, 0.5], ["Pt", "4i", 0.3358, 0, 0.0009], ["Pt", "4i", 0.4117, 0, 0.7441]]}}, "notes_on_the_results": {"notes": ["No lower state came from starting with parallel or opposed spins."]}, "run_times": {"relaxation_and_ground_state": ["The learned potential PET-OMat, first guess at the structure, which DFT may not use (12 atoms): 9 s on 4 vCPUs (AMD EPYC).", "r²SCAN single point, 4 runs (12 atoms): from 16 s (72 k-points, spin-polarised) to 21 s (288 k-points, light settings) on 4 vCPUs (AMD EPYC), summing to 77 s.", "r²SCAN single point, 9 runs: from 15 s (12 atoms, 288 k-points, spin-polarised, light settings) to 2.1 min (24 atoms, 144 k-points, spin-polarised, light settings) on 16 vCPUs, summing to 5.6 min.", "r²SCAN relaxation (12 atoms, 240 k-points, 5 steps): 13 s on 16 vCPUs (AMD EPYC).", "r²SCAN single point with band energies (12 atoms, 288 k-points, bands at 420 k-points): 32 s on 16 vCPUs (AMD EPYC).", "r²SCAN single point with density of states (12 atoms, 135 k-points, 1,080-point k-mesh for the density of states): 17 s on 16 vCPUs (AMD EPYC).", "r²SCAN+SOC single point with density of states (12 atoms, 135 k-points, 1,080-point k-mesh for the density of states): 64 s on 16 vCPUs (AMD EPYC).", "Together these used 2.2 vCPU-hours."]}}